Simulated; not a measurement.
{"material": "amorphous Ge₃₁In₁₈S₄₁Te₁₀", "family": "infrared chalcogenide glasses", "design": {"base": "S", "second": "Te", "second_percent": 10, "third": "Ge", "third_percent": 31, "fourth": "In", "fourth_percent": 18}, "nominal_atomic_percent": {"Ge": 31.0, "In": 18.0, "S": 41.0, "Te": 10.0}, "method": "One cell of this glass, which learned potentials quenched from the melt and DFT then relaxed. One cell's values scatter about the glass's. The melts were cooled under a load, which was chosen to bring six trial glasses near their measured densities. So fast a quench leaves more disorder than a real glass has, and the composition may really crystallise or unmix. VASP then calculated the cells in r²SCAN+rVV10 at one k-point, without spin. A cell counts as relaxed if no force is over 0.15 eV/Å. A learned potential proposes how the ions follow a strain or a field, and directions in which it slides are pinned. That can leave one cell's modulus a fifth too high. The moduli are Voigt's averages, an upper bound. Neighbours are counted within 0.4 Å of the sum of their covalent radii but not across four-membered rings, and their means are over the atoms. The mean bond length averages each kind of bond's median. The formation energy is from the elements' crystals and molecules, whose runs had their own cutoff and k-meshes, with no correction. The electrons' responses are plain r²SCAN's. The spectrum is of independent electrons on a finer mesh, with the empty bands raised by HSE06's shift. Tauc's line is fitted where α is 100,000 to 400,000 per cm. The index is at 1550 nm, from that spectrum alone. The index leaves out the defects' absorption, below the Tauc gap or under 0.25 eV in r²SCAN. A nearly gapless cell's index can be a fifth from the others'.", "check_against_measurements": {"summary": "Against measurements on chalcogenide films and glasses, this method's mean error, and its root-mean-square error in a change, were: density 3% low and 4% (32 cases, and 1 with no value); Young's modulus 14% low and 20% (32 cases); index 7% high and 11% (18 cases); dielectric constant κ 4% high and 24% (8 cases, and 2 with no value); Tauc gap 22% low and 29% (27 cases). Over amorphous materials of all sorts, they were 1% high and 2% for 50 bond lengths, and 1% high and 13% for 53 coordination numbers. Between like materials the Tauc gap did no better than predicting no change. There were too few cases to judge dielectric constant κ. No formation energy or thermal conductivity was compared.", "properties": {"density": {"bar": "met", "least_change_taken_as_resolved": "10%"}, "Young's modulus": {"bar": "missed, with an error in a change of 20%, against a bar of 13% and 44% for predicting no change", "least_change_taken_as_resolved": "22%"}, "refractive index": {"bar": "missed, with an error in a change of 11%, against a bar of 3.5% and 22% for predicting no change", "least_change_taken_as_resolved": "13%"}, "mean bond length": {"bar": "missed, with an error in a change of 2.7% among films, against a bar of 2% and 22% for predicting no change", "least_change_taken_as_resolved": "4%"}, "mean coordination number": {"bar": "missed, with an error in a change of 13% (15% among films), against a bar of 10% and 69% for predicting no change", "least_change_taken_as_resolved": "17%"}}, "failed": {"Tauc gap, between like materials": "an error in a change of 29%, against a bar of 9% and 24% for predicting no change"}}, "atoms_in_the_cell": {"Ge": 31, "In": 18, "S": 41, "Te": 10}, "density_g_per_cm3": 4.595, "youngs_modulus_gpa": 40.495, "mean_coordination": 3.24, "mean_bond_length_angstrom": 2.54, "formation_energy_ev_per_atom": -0.273, "bulk_modulus_gpa": 31.76, "shear_modulus_gpa": 15.726, "failures": [], "structure_from_the_learned_potential": {"cubic_cell_side_angstrom": 13.574, "positions_angstrom": {"Ge": [[9.313, 10.763, 8.76], [6.996, 6.176, 8.394], [7.662, 4.928, 0.825], [12.857, 9.062, 12.391], [9.098, 7.016, 1.011], [7.682, 8.844, 1.782], [7.735, 4.102, 6.803], [0.502, 6.573, 1.83], [4.904, 11.198, 1.716], [4.768, 11.015, 7.56], [5.203, 5.154, 1.215], [8.368, 8.804, 5.621], [7.348, 11.288, 1.446], [0.699, 10.905, 5.318], [8.766, 0.989, 9.53], [10.501, 12.811, 9.378], [0.552, 7.33, 10.828], [1.435, 0.25, 5.163], [2.657, 7.846, 1.951], [10.133, 13.243, 0.904], [13.166, 3.532, 11.484], [12.021, 5.098, 1.047], [1.054, 10.896, 12.026], [8.392, 12.047, 12.843], [8.428, 1.791, 11.845], [3.748, 13.244, 4.147], [2.347, 9.187, 4.141], [1.002, 3.44, 8.079], [9.778, 3.908, 3.868], [1.945, 5.979, 6.769], [6.953, 0.459, 7.888]], "In": [[11.012, 2.1, 6.951], [3.826, 4.997, 10.166], [3.121, 3.139, 13.241], [4.241, 3.073, 6.006], [12.62, 10.98, 2.016], [10.811, 8.482, 8.389], [10.632, 5.263, 11.06], [11.81, 8.122, 4.527], [0.569, 0.458, 1.395], [5.276, 6.774, 5.263], [10.228, 12.807, 4.712], [11.915, 12.981, 11.582], [2.03, 0.122, 9.584], [1.206, 9.657, 8.419], [6.421, 1.265, 2.331], [0.232, 3.825, 4.33], [3.858, 9.327, 0.097], [7.631, 8.004, 11.447]], "S": [[11.246, 11.319, 13.469], [7.293, 7.81, 3.793], [13.148, 8.55, 1.12], [2.347, 11.414, 7.113], [0.697, 13.177, 12.39], [0.203, 6.703, 4.113], [13.032, 9.31, 6.646], [11.915, 3.425, 2.714], [1.356, 5.16, 11.076], [4.013, 5.22, 7.643], [0.721, 2.732, 0.125], [1.491, 1.79, 3.397], [12.417, 6.826, 9.369], [3.178, 7.961, 5.93], [4.958, 13.143, 8.434], [2.525, 4.651, 4.841], [6.224, 8.159, 0.096], [13.434, 2.089, 9.637], [8.388, 3.107, 1.995], [6.614, 8.076, 7.053], [9.455, 1.775, 5.033], [12.708, 3.843, 6.577], [7.978, 12.753, 3.077], [4.492, 3.093, 1.821], [3.788, 5.589, 13.131], [10.925, 10.294, 3.718], [2.267, 1.648, 6.957], [9.708, 2.911, 8.879], [5.651, 6.807, 10.173], [5.441, 1.043, 4.772], [1.355, 11.742, 2.06], [6.172, 2.624, 7.794], [9.889, 7.622, 12.612], [8.904, 6.888, 9.494], [2.31, 7.821, 9.482], [4.146, 13.365, 1.842], [4.439, 6.655, 2.723], [13.435, 10.95, 10.012], [6.206, 4.506, 4.961], [10.663, 6.463, 2.455], [11.774, 13.557, 2.537]], "Te": [[10.844, 1.834, 12.897], [3.621, 10.966, 11.448], [10.103, 6.762, 6.202], [7.56, 4.25, 11.872], [12.042, 13.1, 7.228], [4.117, 2.308, 10.805], [8.021, 11.755, 6.603], [6.554, 0.448, 13.008], [7.246, 10.595, 10.418], [4.69, 10.684, 4.351]]}}, "structure_relaxed_by_dft": {"cubic_cell_side_angstrom": 13.566, "positions_angstrom": {"Ge": [[9.44, 10.706, 8.813], [7.056, 6.27, 8.378], [7.613, 4.943, 0.908], [12.787, 9.039, 12.345], [9.112, 6.996, 1.069], [7.745, 8.901, 1.758], [7.645, 4.171, 6.885], [0.503, 6.562, 1.745], [4.938, 11.19, 1.699], [4.868, 11.095, 7.508], [5.167, 5.176, 1.292], [8.539, 8.751, 5.578], [7.399, 11.33, 1.343], [0.695, 10.967, 5.312], [8.586, 1.05, 9.393], [10.42, 12.903, 9.356], [0.473, 7.227, 10.855], [1.451, 0.272, 5.244], [2.627, 7.884, 1.945], [10.129, 13.244, 0.929], [13.146, 3.482, 11.545], [12.024, 4.989, 1.013], [1.025, 10.859, 11.969], [8.41, 12.123, 12.68], [8.38, 1.831, 11.784], [3.764, 13.247, 4.216], [2.345, 9.276, 4.124], [1.025, 3.461, 8.161], [9.801, 3.794, 3.887], [1.897, 6.061, 6.661], [6.958, 0.715, 7.433]], "In": [[11.013, 2.096, 6.923], [3.794, 5.11, 10.136], [3.121, 3.143, 13.228], [4.267, 3.182, 6.041], [12.514, 10.902, 1.98], [10.882, 8.368, 8.373], [10.577, 5.074, 11.138], [11.769, 7.984, 4.574], [0.578, 0.375, 1.468], [5.25, 6.827, 5.342], [10.182, 12.603, 4.842], [11.934, 13.037, 11.509], [2.186, 0.089, 9.562], [1.227, 9.629, 8.383], [6.404, 1.256, 2.291], [0.243, 3.863, 4.331], [3.829, 9.349, 0.082], [7.654, 7.984, 11.462]], "S": [[11.176, 11.313, 13.393], [7.185, 8.004, 3.77], [12.903, 8.44, 1.063], [2.349, 11.437, 7.099], [0.696, 13.122, 12.461], [0.238, 6.697, 4.048], [12.946, 9.29, 6.665], [11.942, 3.336, 2.708], [1.372, 5.107, 11.146], [3.971, 5.371, 7.591], [0.722, 2.671, 0.164], [1.503, 1.756, 3.442], [12.408, 6.626, 9.383], [3.145, 8.069, 5.944], [5.03, 13.214, 8.23], [2.563, 4.681, 4.765], [6.25, 8.209, 0.085], [13.49, 2.06, 9.694], [8.365, 3.091, 2.007], [6.712, 8.135, 7.035], [9.503, 1.62, 4.973], [12.74, 3.852, 6.608], [7.926, 12.709, 3.069], [4.464, 3.108, 1.873], [3.817, 5.608, 13.149], [10.816, 10.151, 3.707], [2.297, 1.697, 6.988], [9.725, 2.953, 8.859], [5.676, 6.868, 10.141], [5.447, 1.106, 4.784], [1.307, 11.589, 2.118], [6.005, 2.836, 7.971], [9.905, 7.518, 12.638], [8.948, 6.863, 9.516], [2.265, 7.788, 9.57], [4.142, 13.353, 1.88], [4.428, 6.758, 2.752], [13.447, 11.008, 9.96], [6.256, 4.592, 4.94], [10.639, 6.286, 2.496], [11.77, 13.438, 2.602]], "Te": [[10.823, 1.832, 12.892], [3.603, 10.974, 11.4], [10.145, 6.511, 6.239], [7.512, 4.3, 11.912], [12.039, 13.071, 7.214], [4.134, 2.391, 10.763], [8.103, 11.508, 6.652], [6.473, 0.489, 12.946], [7.315, 10.605, 10.45], [4.722, 10.709, 4.333]]}}, "run_times": ["melt and quench on a learned NEP in LAMMPS, and an anneal on PET-MAD-S 1.6, 6 runs (100 atoms): 1,220 to 1,262 s each on 4 vCPUs (AMD EPYC).", "r²SCAN+rVV10 relaxation in VASP, 6 runs (100 atoms): 343 to 849 s each on 16 vCPUs (AMD EPYC).", "r²SCAN response to a field in VASP, 4 runs (100 atoms): 1,735 to 3,327 s each on 16 vCPUs (AMD EPYC, Intel Xeon).", "r²SCAN+rVV10 force constants in VASP, 4 runs (100 atoms): 420 to 1,093 s each on 16 vCPUs (AMD EPYC, Intel Xeon).", "r²SCAN+rVV10 elastic constants in VASP, 6 runs (100 atoms): 592 to 1,125 s each on 16 vCPUs (AMD EPYC, Intel Xeon).", "HSE06 levels in VASP, 4 runs (100 atoms): 164 to 282 s each on 16 vCPUs (AMD EPYC).", "r²SCAN optical spectrum in VASP, 4 runs (100 atoms): 304 to 603 s each on 16 vCPUs (AMD EPYC, Intel Xeon)."]}